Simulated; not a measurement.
{"formula": "Rb2CuInCl6", "space_group": "Fm-3m", "property": "effective masses", "method": {"name": "r²SCAN+rVV10 without spin–orbit coupling or phonons, as the bare bands' conductivity masses, averaged over each edge's carriers at 300 K", "program": "The DFT code and BoltzTraP2 26.3.1"}, "notes": ["The distance to the next band is the least at one k-point, among the states within 0.1 eV of the edge.", "Spin–orbit coupling splits a degenerate valence top, and in our tests on nine cubic crystals made the holes' density-of-states mass 1.8 times lighter.", "The remaining notes are on the crystal's structure and ground state.", "r²SCAN binds monovalent Cu in halides too weakly against divalent Cu and the metal, by 0.3 to 0.5 eV for each Cu atom in our tests against measurement. So it makes the real CuCl, CuBr and CuI unstable, and halides with less Cu too stable.", "r²SCAN+rVV10 puts Cu's and Ag's filled d levels too high, so such a compound's gap is typically 1 to 2 eV too narrow, and can close."], "caution": "Some of these results are doubtful; see the notes after them.", "structure": {"cell": {"a": 10.024}, "sites": [["Rb", "8c", 0.25, 0.25, 0.25], ["Cu", "4a", 0, 0, 0], ["In", "4b", 0.5, 0.5, 0.5], ["Cl", "24e", 0.2471, 0, 0]], "relaxed_in": "r²SCAN+rVV10", "starting_structure": "a calculated one from the Open Quantum Materials Database"}, "values": {"electron_mass_mₑ": 0.27, "electron_density_of_states_mass_mₑ": 0.27, "effective_density_of_conduction_states_at_300_K_per_cm3": 3.6e+18, "conduction_bottom_at": "Γ", "distance_to_the_next_conduction_band_eV": 4.02, "hole_mass_mₑ": 1.3, "hole_density_of_states_mass_mₑ": 6.9, "effective_density_of_valence_states_at_300_K_per_cm3": 4.5e+20, "valence_top_at": "Γ", "distance_to_the_next_valence_band_eV": 0.0}, "ground_state": {"method": "r²SCAN+rVV10", "program": "dft", "energy_above_hull_meV_per_atom": 13, "magnetic_order": "none"}, "notes_on_the_results": {"notes": ["Two bands meet at the valence top, to within 5 meV.", "The gap of these bands, 0.10 eV, is well under HSE06's with spin–orbit coupling, 1.24, so a light band's mass is probably too light."], "on_the_method": {"known_error": "These bands' gap is far from HSE06's, which our tests don't cover, and a light band's mass can then be off by a factor of two or more."}}, "run_times": {"this_property": ["r²SCAN+rVV10 single point with band energies, 2 runs (10 atoms, 5×5×5 k-mesh): 13 s (bands at 1 k-point) and 17 s (bands at 16 k-points) on 4 vCPUs (Intel Xeon).", "r²SCAN+rVV10 single point with band energies, 5 runs (10 atoms, 5×5×5 k-mesh): from 9 s (bands at 170 k-points) to 18 s (bands at 320 k-points) on 16 vCPUs (Intel Xeon), summing to 64 s.", "BoltzTraP2, band interpolation and Boltzmann transport (10 atoms, 3 bands, 297 irreducible k-points): 9 s on 4 vCPUs (AMD EPYC).", "Together these used 20 vCPU-minutes."]}}